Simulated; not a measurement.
{"formula": "BaAgSeF", "space_group": "P4/nmm", "property": "Seebeck coefficient against doping and temperature", "of": {"carriers": "holes"}, "method": {"name": "Boltzmann equation at a constant relaxation time, on HSE06's bands with spin–orbit coupling, as our own script fitted them to its levels and r²SCAN's", "program": "The DFT code and BoltzTraP2 26.3.1", "known_error": "In our only tests with gaps over 1 eV in r²SCAN, on three oxides and TiCoSb, whose gaps reach 2.2 eV, it fell short of all 14 measured coefficients, typically by a third. Our checks add no k-points between the lines that a note describes, so a value can occasionally be off by several times what they show, above all where many bands cross near an edge, as in a supercell."}, "notes": ["Each mass is that of one parabolic band with as many holes and the same conductivity or Seebeck coefficient.", "While one sign of carrier conducts, the coefficient depends on how the relaxation time changes with energy, and not on its length. The second set of values has scattering in proportion to the density of states, which in doped crystals missed measurements by more, nearly always falling short, and sometimes had the wrong sign.", "Doping only moves the Fermi level in the static crystal's bands, which is crude at 10²¹ per cm³. Phonon drag and polarons are left out, and whether the crystal can be so doped or so heated isn't calculated.", "The remaining notes are on the crystal's structure and ground state.", "r²SCAN puts Cu's and Ag's filled d levels too high, so such a compound's gap is typically 0.6 to 1.1 eV too narrow, and can close."], "caution": "Some of these results are doubtful; see the notes after them.", "values": {"net_doping_per_cm3": [1e+18, 1e+19, 1e+20, 1e+21], "seebeck_coefficient_microvolt_per_K": {"300 K": [519, 322, 136, 51], "600 K": [609, 411, 221, 88], "900 K": [670, 472, 279, 116]}, "seebeck_coefficient_with_scattering_by_density_of_states_microvolt_per_K": {"300 K": [485, 289, 106, 26], "600 K": [561, 363, 171, 45], "900 K": [611, 413, 219, 66]}, "seebeck_coefficient_by_axis_microvolt_per_K": {"a": {"300 K": [520, 322, 136, 51], "600 K": [609, 411, 221, 87], "900 K": [670, 472, 279, 116]}, "c": {"300 K": [null, null, null, null], "600 K": [null, null, null, null], "900 K": [null, null, null, null]}}, "conductivity_over_relaxation_time_1e18_per_ohm_m_s": {"300 K": [0.032, 0.32, 2.9, 21], "600 K": [0.027, 0.27, 2.5, 21], "900 K": [0.024, 0.24, 2.3, 20]}, "conductivity_over_relaxation_time_by_axis_1e18_per_ohm_m_s": {"a": {"300 K": [0.048, 0.47, 4.3, 32], "600 K": [0.04, 0.4, 3.8, 31], "900 K": [0.035, 0.35, 3.4, 29]}, "c": {"300 K": [null, null, null, null], "600 K": [null, null, null, null], "900 K": [null, null, null, null]}}, "fermi_level_below_the_valence_band_top_eV": {"300 K": [-0.1, -0.04, 0.04, 0.24], "600 K": [-0.25, -0.13, 0.0, 0.23], "900 K": [-0.42, -0.24, -0.05, 0.21]}, "conductivity_mass_in_electron_masses": {"300 K": [0.88, 0.89, 0.98, 1.3], "600 K": [1.1, 1.1, 1.1, 1.4], "900 K": [1.2, 1.2, 1.2, 1.4]}, "seebeck_mass_in_electron_masses": {"300 K": [1.2, 1.2, 1.1, 1.7], "600 K": [1.2, 1.2, 1.2, 1.5], "900 K": [1.3, 1.3, 1.3, 1.4]}, "highest_power_factor_over_relaxation_time_1e10_W_per_m_K2_s": {"300 K": 5.6, "600 K": 16, "900 K": 27}, "doping_at_that_power_factor_per_cm3": {"300 K": 9e+20, "600 K": 8e+20, "900 K": 7e+20}, "seebeck_coefficient_at_that_power_factor_microvolt_per_K": {"300 K": 53, "600 K": 100, "900 K": 140}, "with_a_coefficient_of_at_least_100_microvolt_per_K": {"highest_power_factor_over_relaxation_time_1e10_W_per_m_K2_s": {"300 K": 5.5}, "doping_at_that_power_factor_per_cm3": {"300 K": 7e+19}, "seebeck_coefficient_at_that_power_factor_microvolt_per_K": {"300 K": 164}}, "gap_of_these_bands_eV": 2.16}, "structure": {"origin_choice": 2, "cell": {"a": 4.354, "c": 9.489}, "sites": [["Ag", "2a", 0.75, 0.25, 0], ["Ba", "2c", 0.25, 0.25, 0.3411], ["Se", "2c", 0.25, 0.25, 0.8185], ["F", "2b", 0.75, 0.25, 0.5]], "relaxed_in": "r²SCAN", "starting_structure": "a calculated one from the Materials Project"}, "ground_state": {"method": "r²SCAN", "program": "dft", "energy_above_hull_meV_per_atom": 0, "magnetic_order": "none"}, "notes_on_the_results": {"notes": ["The bands are r²SCAN's, corrected by a fit to HSE06's own levels at 47 k-points. Near the edges the fit misses a point that is left out of it by about 1 meV, on average.", "The bands have a gap of 2.16 eV, against a gap of 1.67 eV in r²SCAN with spin–orbit coupling.", "Within 0.3 eV of their top, the valence bands have maxima at Γ (one valley) and at Γ (one valley, 0.18 eV lower).", "The sums count the calculated bands' states within 1.2 eV of the band edges, with BoltzTraP2's limit on the Fermi function's argument (fd._FD_XMAX) set to 60. For the second set, our script finds the mean squared velocity at each energy in bins of 0.005 meV, on up to eight randomly shifted k-meshes.", "BoltzTraP2 interpolated the bands from 202 k-points that symmetry leaves distinct, and misses further points near the edges by about 1 meV. The crystal's lattice planes lie up to 9.5 Å apart, so each k-point near a band edge was put on a line of 12 across the zone, at right angles to those planes. As a check, the sums were repeated with lines of half as many, and with a Fourier series that is smoother from one line to the next, each time with other random shifts. That changes the given tables of Seebeck coefficients and conductivities by 1% or less, with a coefficient's size taken as at least 86 μV/K and at most 500. The values along an axis are null wherever it conducts under 2% as well as the best, since the fit's errors of a few meV can exceed the bands' own dispersion along it.", "The values without an axis are for grains of all orientations side by side. It can conduct under 5% as well along c as it does at best, so the coefficient there is of little use.", "The highest power factor is sought among the dopings of 10¹⁷ to 10²¹ per cm³ that give the coefficient the carriers' own sign, and leave the Fermi level within 0.5 eV of the gap. At 300 K its coefficient is under 100 μV/K in size, so the carriers' own conduction of heat would leave a poor thermoelectric."]}, "run_times": {"this_property": ["r²SCAN+SOC single point with band energies, 4 runs (8 atoms, 64 k-points): from 11 s (bands at 33 k-points) to 29 s (bands at 105 k-points) on 16 vCPUs, summing to 69 s.", "r²SCAN+SOC single point with band energies, 2 runs (8 atoms, 64 k-points): 17 s (bands at 6 k-points) and 21 s (bands at 10 k-points) on 4 vCPUs (AMD EPYC).", "Gaussian-process model of a hybrid's correction to the bands, 3 runs: 1 s each on 4 vCPUs (AMD EPYC), summing to 3 s.", "HSE06+SOC single point with band energies, 2 runs (8 atoms, 18 k-points, light settings): 2.2 min (bands at 23 k-points) and 2.2 min (bands at 18 k-points) on 16 vCPUs (AMD EPYC).", "BoltzTraP2, band interpolation and Boltzmann transport, 3 runs (8 atoms, 6 bands): from 13 s (202 irreducible k-points) to 15 s (151 irreducible k-points) on 4 vCPUs (AMD EPYC), summing to 43 s.", "BoltzTraP2, band interpolation and search for valleys (8 atoms, 6 bands, 103 irreducible k-points): 3 s on 4 vCPUs (AMD EPYC).", "Together these used 95 vCPU-minutes."]}}